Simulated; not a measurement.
{"formula": "BeSiAs2", "space_group": "I-42d", "property": "point defect", "of": {"defect": "Al on Be's site"}, "method": {"name": "HSE06 supercell at one k-point, with the atoms held where r²SCAN left them after a search in PBEsol, and corrected for its size", "program": "VASP 6.6.1, with our DFT code for the band gap and the permittivities, and pydefect 0.10.1 for the correction", "known_error": "Twenty donors' levels were 0.13 eV from measured ones on average, but the eight deeper than 0.1 eV were 0.3 off and the worst 1.2."}, "notes": ["Charges from +1 to −1 were calculated, in a supercell of 48 atoms whose images lie 10.0 Å apart. There, at one mean-value k-point, away from Γ, VASP relaxed six defect structures with PBEsol, and then, with r²SCAN, the best at each charge that the defect held. A relaxation stops, often at its first step in the second functional, once it is predicted to gain under 4 meV more in the first or 8 meV in the second, and that gain is counted. One that runs out of steps may have up to 50 meV left. The size correction (after Kumagai and Oba) uses a static permittivity of 10.5 to 10.8 by axis.", "Only the nearest neighbours are listed, so longer bonds may be left out.", "A shallow level's depth isn't the hybrid's own, since the model takes its mass and permittivity from the study in r²SCAN.", "The remaining notes are on the crystal's structure and ground state.", "The gap in r²SCAN is typically 20 to 30% too narrow, by our tests."], "caution": "Some of these results are doubtful; see the notes after them.", "values": {"host_band_gap_eV": 1.66, "stable_charges": [1, 0], "transition_levels": [{"charges": "+1/0", "above_valence_band_eV": 1.62, "below_conduction_band_eV": 0.04, "kind": "shallow donor"}]}, "structure": {"cell": {"a": 5.334, "c": 10.646}, "sites": [["Be", "4a", 0, 0, 0], ["Si", "4b", 0, 0, 0.5], ["As", "8d", 0.2331, 0.25, 0.125]], "relaxed_in": "r²SCAN", "starting_structure": "a calculated one from the Materials Project"}, "ground_state": {"method": "r²SCAN", "program": "our DFT code", "energy_above_hull_meV_per_atom": 0, "magnetic_order": "none"}, "notes_on_the_results": {"notes": ["VASP then ran HSE06 on two of the defect's structures and on the perfect cell, with the atoms held. Those are the states that were stable in r²SCAN or might become so, and the hybrid hasn't tested any other charge. The valence-band top is the perfect cell's highest level, moved by r²SCAN's step from its k-point to the true top, and the gap of 1.7 eV is HSE06's by our DFT code.", "As the Fermi level rises through the gap, the defect's charge goes from +1 to 0. (+1/0) is shallow: no deeper state of its electron was found, and a hydrogen-like model with a calculated band mass of 0.32 free-electron masses binds it by roughly 0.039 eV. No negative state was found to be stable in the gap.", "Counting from the valence-band top, the study from r²SCAN's energies, in the same gap, has (+1/0) shallow, about 0.039 eV from the conduction-band bottom by a hydrogen-like model.", "At a charge of +1, it has 4 As at 2.40 Å, where Be had 4 As at 2.26 Å.", "In HSE06 some of the charge is in a band at a charge of 0, so that state is left out.", "At a charge of −1 the extra electrons spread widely from each of the search's usual starting structures that settled in PBEsol, whose conduction band lies too low. So two distorted starting structures were relaxed again at a k-point where that band lies 0.08 eV higher. None gave a settled structure with those electrons localised in the gap. A DX centre isn't ruled out.", "These further numbers aren't settled. A state at a charge of 0 isn't counted, since some of the charge is in a band. If it is counted, then by HSE06's own states, at +1 and 0, (+1/0) lies 0.17 eV inside the conduction band. The energy of so spread an electron depends on the cell. At its one k-point, the perfect crystal's lowest empty level lies 0.60 eV above the conduction-band bottom, and the electron gains up to 0.14 eV by exchange with itself."]}, "run_times": {"this_property": ["Our DFT code, r²SCAN single point (8 atoms, 75 k-points): 7 s on 4 vCPUs (AMD EPYC).", "Our DFT code, HSE06 single point with band energies (8 atoms, 5×5×5 k-mesh, bands at 2 k-points): 38 s on 16 vCPUs (AMD EPYC).", "Our DFT code, r²SCAN single point with band energies (8 atoms, 147 k-points, bands at 4 k-points): 8 s on 4 vCPUs (AMD EPYC).", "Our DFT code, r²SCAN DFPT Γ-point phonons, permittivity and Born charges with their ground state (8 atoms, 147 k-points, further k-points of its own for the field's response): 25 s on 16 vCPUs (AMD EPYC).", "pydefect, finite-size charge corrections, 6 runs: 2 to 3 s each on 4 vCPUs, summing to 17 s.", "Its runs, timed or not, include those on the perfect crystal, and the semilocal search for the defect's structures."]}}